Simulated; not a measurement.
{"formula": "BaCaMgBr6", "space_group": "P-31c", "property": "relaxed structure and formation energy", "method": {"name": "r²SCAN+rVV10", "program": "dft"}, "notes": ["A learned potential took the relaxation's first steps, and DFT finished it. No distortion of lower symmetry was looked for, except any that an order of spins or orbitals brings, so the crystal may be unstable against one.", "The hull is built from a list of measured and predicted phases of these elements, in the same method. Most of those were relaxed by a learned potential and then loosely by DFT, which in a few left the potential's cell as it was.", "The formation energy is relative to bcc Ba, fcc Ca, hcp Mg and solid Br₂.", "Our list of phases has no other structure of this formula, so none was compared.", "The gap of a halide in r²SCAN+rVV10 is typically 25 to 35% too narrow, by our tests."], "values": {"formation_energy_eV_per_atom": -2.136, "energy_above_hull_meV_per_atom": 52, "cohesive_energy_eV_per_atom": 3.82, "band_gap_eV": 5.16, "gap_is_direct": false, "least_direct_gap_eV": 5.19, "density_g_per_cm3": 3.72, "volume_Å3_per_atom": 33.82, "magnetic_order": "none", "dimensions_of_bonding": 3, "is_polar": false, "nearest_neighbours_Å": {"Mg–Br": 2.68, "Ca–Br": 2.87, "Ba–Br": 3.21}, "neighbours": {"Ba": "6 Br at 3.21 Å [BaBr₆ octahedron]", "Ca": "6 Br at 2.87 Å [CaBr₆ octahedron, angles 80 to 95°]", "Mg": "6 Br at 2.68 Å [MgBr₆ octahedron, angles 87 to 95°]", "Br": "1 Mg at 2.68 Å, 1 Ca at 2.87 Å and 1 Ba at 3.21 Å"}, "lowest_mixture_of_other_formulas": [{"formula": "BaBr2", "space_group": "Pnma", "share_of_atoms": 0.333, "formation_energy_eV_per_atom": -2.556, "structure_is_from": "the Materials Project"}, {"formula": "MgBr2", "space_group": "P-3m1", "share_of_atoms": 0.333, "formation_energy_eV_per_atom": -1.71, "structure_is_from": "the Materials Project"}, {"formula": "CaBr2", "space_group": "R-3m", "share_of_atoms": 0.333, "formation_energy_eV_per_atom": -2.298, "structure_is_from": "Alexandria"}], "energy_above_that_mixture_meV_per_atom": 52}, "structure": {"cell": {"a": 7.192, "c": 13.591}, "sites": [["Ba", "2b", 0, 0, 0], ["Ca", "2c", "1/3", "2/3", 0.25], ["Mg", "2d", "2/3", "1/3", 0.25], ["Br", "12i", 0.0204, 0.3768, 0.6344]], "relaxed_in": "r²SCAN+rVV10", "before_relaxation": {"source": "a calculated one from the Alexandria database", "space_group": "P-31c", "cell": {"a": 7.303, "c": 13.894}, "sites": [["Ba", "2b", 0, 0, 0], ["Ca", "2c", "1/3", "2/3", 0.25], ["Mg", "2d", "2/3", "1/3", 0.25], ["Br", "12i", 0.0204, 0.3754, 0.6365]]}}, "notes_on_the_results": {"notes": ["Through its 6 Br, Ba shares corners with 6 Ca and 6 Mg. Through its 6 Br, Ca shares edges with 3 Mg, and corners with 6 Ba. Through its 6 Br, Mg shares edges with 3 Ca, and corners with 6 Ba.", "The CaBr₂ in the mixture lies 7 meV per atom below a measured form, which is in space group Pnnm (COD 4031227).", "No moments survive from a start with parallel spins.", "The band gap is indirect, from a point near k = (0.22, 0.11, 0) to Γ. At their nearest, the two edges' k-points lie 0.30 Å⁻¹ apart. The least direct gap lies at Γ. Here k is in the reciprocal axes of the conventional cell."], "on_the_method": {"known_error": "On compounds with a large volume per atom in our tests, it missed measured formation enthalpies by 0.06 eV per atom and volumes by 1.7% on average. Its competing phases and elements may have used any of our builds. Put on one zero, their energies agreed within 0.13 meV per atom in nine of ten, but about one magnetic run in fifty ended in another state."}}, "run_times": {"relaxation_and_ground_state": ["The learned potential PET-MAD, first guess at the structure, which DFT may not use (18 atoms): 10 s on 4 vCPUs (Intel Xeon).", "r²SCAN+rVV10 single point, 2 runs (18 atoms): 8 s (75 k-points) and 12 s (32 k-points, spin-polarised) on 16 vCPUs (Intel Xeon).", "r²SCAN+rVV10 relaxation (18 atoms, 32 k-points, 5 steps): 7 s on 16 vCPUs (Intel Xeon).", "r²SCAN+rVV10 single point with band energies, 2 runs (18 atoms, 32 k-points): 5 s (bands at 15 k-points) and 16 s (bands at 29 k-points) on 16 vCPUs (Intel Xeon).", "Together these used 13 vCPU-minutes."]}}